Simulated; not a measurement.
{"formula": "BaNi3S3", "space_group": "P6_3/m", "property": "altermagnetism and spin splitting", "method": {"name": "r²SCAN", "program": "dft", "known_error": "Its classing of a given order agreed with a second analysis for all 137 antiferromagnets in our tests, so it is as sure as the calculated order and structure."}, "notes": ["In the calculated order, spins are opposed in all of the Ni–Ni pairs at 2.62 Å and in none at 2.79 Å. The real crystal's pattern can be another.", "The remaining notes are on the crystal's structure and ground state.", "r²SCAN can give a metal moments that are too large, or that the real one lacks, and can choose the wrong order."], "caution": "The crystal's structure or ground state is in some doubt; see the notes after the results.", "structure": {"cell": {"a": 8.392, "c": 4.137}, "sites": [["Ba", "2c", "1/3", "2/3", 0.25], ["Ni", "6h", 0.0339, 0.2066, 0.25], ["S", "6h", 0.3418, 0.282, 0.25]], "relaxed_in": "r²SCAN", "starting_structure": "a calculated one from the Alexandria database"}, "values": {"is_altermagnet": false, "largest_spin_moment_within_a_sphere_μB": 0.68}, "ground_state": {"method": "r²SCAN", "program": "dft", "energy_above_hull_meV_per_atom": 72, "magnetic_order": "antiferromagnetic", "kind_of_order_is_decided_in_this_method": false}, "notes_on_the_results": {"notes": ["It isn't an altermagnet, since an inversion takes one spin's atoms to the other's, which makes the two spins' bands the same at every k-point. None of the orders that were searched is one.", "The remaining notes are on the crystal's structure and ground state.", "The magnetic order is undecided, since the lowest states are too close to rank with confidence.", "Against the structure on which the magnetic orders were first compared, the lowest one's relaxation strains the crystal by up to 1.3% and shifts atoms by up to 0.06 Å."]}}